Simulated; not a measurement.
{"formula": "Ag2Zn2F7", "space_group": "Fd-3m", "property": "band gap", "method": {"name": "HSE06, without phonons or spin–orbit coupling", "program": "dft", "known_error": "In our tests HSE06 and r²SCAN disagreed on which magnets are half-metals, as on Co₂MnSi and Co₂FeSi, and we have no test of one spin's gap against measurement."}, "notes": ["HSE06 exaggerates a metal's splitting of the spins, and can make a half-metal of one that really has no such gap, or no moments.", "The calculation keeps the crystal's symmetry, so it could miss a gap that needs orbitals or charges to order, or atoms to pair.", "The remaining notes are on the crystal's structure and ground state.", "Without a U, r²SCAN can turn an insulating oxide or halide with moments into a metal.", "r²SCAN can give a metal moments that are too large, or that the real one lacks, and can choose the wrong order."], "caution": "The crystal's structure or ground state is in some doubt; see the notes after the results.", "structure": {"origin_choice": 2, "cell": {"a": 10.372}, "sites": [["Ag", "16c", 0, 0, 0], ["Zn", "16d", 0.5, 0.5, 0.5], ["F", "8a", 0.125, 0.125, 0.125], ["F", "48f", 0.4193, 0.125, 0.125]], "relaxed_in": "r²SCAN", "starting_structure": "a calculated one from the Alexandria database"}, "values": {"band_gap_eV": 0.0, "gap_of_one_spin_eV": 4.85, "sizes_of_the_largest_moments_within_atomic_spheres_μB": {"Ag": 0.35, "F": 0.19}}, "ground_state": {"method": "r²SCAN", "program": "dft", "energy_above_hull_meV_per_atom": 11, "band_gap_eV": 0.0, "magnetic_order": "ferromagnetic"}, "notes_on_the_results": {"notes": ["It is a half-metal in HSE06: the majority spin has a gap of 4.85 eV, with the Fermi level about 1.5 eV above the gap's lower edge.", "In r²SCAN it is a half-metal too.", "The remaining notes are on the crystal's structure and ground state.", "The Ag ions lie on a symmetry axis and, by a rough count from the net moment, may have their d level partly filled, and no run started from a Jahn–Teller distortion that alternates from ion to ion. So r²SCAN could have missed a gap that needs such a distortion, or an order of the orbitals or charges.", "The ground state's Fermi level lies about 0.2 eV below a gap of about 2.7 eV, with 2 holes between them for every 22 atoms."]}, "run_times": {"this_property": ["HSE06 single point with band energies (22 atoms, 4×4×4 k-mesh, bands at 1 k-point, spin-polarised): 2.0 min on 16 vCPUs (AMD EPYC).", "HSE06 single point with band energies (22 atoms, 4×4×4 k-mesh, bands at 1 k-point, spin-polarised): 1.9 min on 32 vCPUs (AMD EPYC).", "PBEsol+U single point, 2 runs (22 atoms, 2×2×2 k-mesh, spin-polarised): 8 to 11 s each on 4 vCPUs (AMD EPYC).", "PBEsol+U search for the lowest filling of the orbitals (22 atoms, 2×2×2 k-mesh, spin-polarised, light settings): 37 s on 4 vCPUs (AMD EPYC).", "Together these used 96 vCPU-minutes."]}}